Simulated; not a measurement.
{"material": "amorphous Al₃O₃N", "defect": "N in place of O", "method": "These results are calculated by density functional theory, in the hybrid HSE06 unless a key names another functional. The film is modelled by 6 periodic cells, with no surface, which were chosen from 12 for a low energy and a wide gap. First the learned potential PET-MAD-S 1.6 quenched them from the melt at about 60 K/ps, with springs to keep hot anions from pairing. r²SCAN then aged each by keeping whichever of over 100 local disturbances lowered it, and r²SCAN+rVV10 relaxed it to zero stress. Plain r²SCAN then relaxed its atoms once more. Each site is a random O atom of a cell. The film only relaxes about the defect, and isn't melted or annealed with it, so an impurity that was there during growth may be bonded otherwise. Our plane-wave PAW DFT code relaxed each charge at fixed volume and spin, first in r²SCAN (500 eV) from distorted starts and from the neighbouring charges' structures, and then in HSE06 (450 eV) from the best of those, and at some sites also from the bond that two holes make in the cell with nothing added, at the k-point (¼, ¼, ¼), with Γ too for the band edges. Spin–orbit coupling and zero-point motion are left out. Charged cells have Kumagai and Oba's correction, and vertical levels that of Gake et al., both in our own code, with the film's dielectric constants from perturbation theory in r²SCAN, at Γ in one to three of its cells. A carrier that is trapped away from the defect gets a point charge of its own, even in a neutral cell. Where such a neutral has one pair and no spin, the defect's point charge is shifted by the dipole of the ions' moves. With a distant carrier the correction is rough, and can be off by more than the error stated below.", "known_error": "In our tests, mostly on vacancies, H and main-group guests in oxides and nitrides, a site's thermodynamic level in HSE06 moved by 0.05 eV in VASP at the same structures (root mean square), by 0.2 in a cell four times as large, and by 0.2 with 60% more starts, which moved a mean of six sites by 0.1. Most hardly moved, and a few by 1 eV or more. Those starts moved HSE06's vertical levels by 0.4 eV, and formation energies in both HSE06 and r²SCAN by 0.2, apart from two sites in Si₃N₄. Where we compared them, HSE06's gaps of such cells lay from about 1.5 eV under measured ones (SiO₂ and AlN) to about 1 over (Nb₂O₅), so whether a level near an edge is in a real film's gap isn't settled.", "check_against_measurements": "We found no measured level of an identified defect in an amorphous nitride. In HSE06, eleven vertical levels in amorphous oxides were 0.9 eV from measured absorption, photoemission and detrapping energies (root mean square), which misses our bar of 0.6, though an absorption also has the attraction that these leave out. The error in a change was 1.2 eV, against 2.1 for predicting none. HSE06's thermodynamic levels in two silicate glasses failed against redox potentials in melts: under 80% of pairs were in order, and changes were worse than predicting none. A melt compensates each charge and these cells don't, and the errors follow the defect's charge, by about 1 eV for each unit.", "definitions": "A level is the Fermi level at which two relaxed charges are equal in energy, whatever barrier lies between them. A vertical level keeps the atoms of its first charge, and has no attraction between electron and hole. Each method's edges are its own highest filled and lowest empty levels of the same cell with nothing added. They can be tail states, and they and the film's own traps can lie on the miscoordinated atoms that a fast quench leaves. U is the level at which a charge gains an electron less that at which it loses one. It is given only at sites where every carrier is on or beside the defect, so its mean needn't be the difference of the mean levels. A carrier counts as spread if under about half of it lies in a sphere of 15 atoms' volume. So small a cell can't hold a shallow, hydrogen-like state. A state with no unpaired electron is spin-restricted. Each method has its own state of each charge, which is the lowest that it found before any correction, except that one with a spread carrier has to be 0.7 eV lower to count, and one with a carrier trapped elsewhere 0.5 eV. Charges that weren't tried can be lower, as the film itself can trap further carriers. A bond is any contact within 0.45 Å of the covalent radii's sum that no third atom bridges at over 80°. But two cations, or two anions, that have two N or O neighbours in common count as bonded only if they share a filled orbital near the gap. Formation energies have the Fermi level at the method's own valence edge, and exchange atoms with N₂ molecules and O₂ molecules. They leave out what the glass itself gained, where undoing the defect shows a gain. An atom's spin or share is that in its Voronoi cell. Where a state lists contacts between the film's cations, two that have an N or O neighbour in common appear only if they share a filled orbital near the gap. A real bond can be missing from that list.", "charges_tried": ["+1", "0", "−1"], "site": "3 of 6", "place_angstrom": [5.53, 8.53, 3.12], "bonds_of_the_O_that_was_there_in_r2scan": "Al at 1.78, Al at 1.78, Al at 1.83 Å", "the_host_cells_atoms_by_number_of_bonds_in_r2scan": {"Al": {"4": 30, "5": 18}, "N": {"4": 16}, "O": {"2": 2, "3": 42, "4": 4}}, "structure_before_relaxing_made_from_the_r2scan_host": {"lattice_angstrom": [[10.847, -0.147, 0.051], [-0.147, 10.408, 0.004], [0.052, 0.003, 10.588]], "positions_angstrom": {"Al1": [5.86, 2.33, 2.82], "Al2": [1.14, 2.17, 2.41], "Al3": [4.69, 9.88, 2.21], "Al4": [3.04, 9.25, 5.79], "Al5": [9.18, 1.27, 5.56], "Al6": [9.52, 7.9, 7.76], "Al7": [4.68, 2.75, 0.03], "Al8": [5.92, 0.43, 5.23], "Al9": [10.06, 4.05, 5.0], "Al10": [2.42, 0.37, 0.4], "Al11": [1.99, 4.56, 0.81], "Al12": [1.47, 9.47, 2.86], "Al13": [9.42, 0.14, 8.49], "Al14": [7.47, 4.76, 3.58], "Al15": [8.58, 6.96, 5.3], "Al16": [4.9, 5.18, 2.05], "Al17": [6.89, 4.05, 8.96], "Al18": [5.64, 7.98, 4.81], "Al19": [2.44, 7.37, 8.73], "Al20": [6.34, 5.87, 6.72], "Al21": [0.89, 0.47, 5.05], "Al22": [10.2, 4.46, 2.13], "Al23": [5.68, 1.52, 8.08], "Al24": [4.37, 9.82, 9.83], "Al25": [8.96, 5.16, 7.71], "Al26": [10.89, 2.48, 7.29], "Al27": [6.15, 7.39, 1.9], "Al28": [7.28, 9.1, 10.59], "Al29": [8.81, 2.18, 2.23], "Al30": [2.03, 5.33, 3.52], "Al31": [9.88, 5.41, 10.22], "Al32": [7.65, 1.55, 0.05], "Al33": [7.11, 3.13, 5.82], "Al34": [10.86, 2.39, 10.4], "Al35": [1.05, 7.64, 5.66], "Al36": [4.49, 4.1, 4.77], "Al37": [3.51, 6.43, 6.39], "Al38": [8.67, 9.84, 3.88], "Al39": [9.2, 7.65, 2.17], "Al40": [1.35, 4.98, 6.85], "Al41": [6.47, 8.73, 7.71], "Al42": [3.14, 1.87, 6.47], "Al43": [3.14, 7.53, 0.86], "Al44": [1.42, 9.88, 8.01], "Al45": [0.61, 7.22, 1.1], "Al46": [10.03, 10.27, 1.04], "Al47": [3.24, 3.97, 8.44], "Al48": [5.34, 6.79, 9.55], "N49": [9.84, 6.17, 1.33], "N50": [2.04, 6.25, 1.81], "N51": [10.41, 4.31, 6.87], "N52": [2.11, 8.34, 7.2], "N53": [4.8, 6.65, 0.9], "N54": [2.94, 9.36, 1.62], "N55": [2.71, 5.7, 8.02], "N56": [0.28, 4.31, 0.18], "N57": [7.26, 4.31, 7.17], "N58": [1.93, 5.99, 5.39], "N59": [0.84, 1.2, 0.79], "N60": [6.37, 2.37, 9.6], "N61": [6.18, 3.52, 4.22], "N62": [-0.07, 8.85, 1.8], "N63": [8.71, -0.05, 10.26], "N64": [1.57, 9.09, 4.64], "O65": [4.05, 1.11, 0.27], "O66": [1.88, 3.29, 7.37], "O67": [5.08, 3.45, 1.61], "O68": [7.68, 0.53, 4.61], "O69": [6.18, 9.21, 5.92], "O70": [4.01, 10.74, 5.91], "O71": [8.46, 3.96, 2.39], "O72": [9.21, 0.36, 2.44], "O73": [1.53, 0.82, 3.41], "O74": [4.01, 7.81, 5.34], "O75": [1.78, 0.65, 6.67], "O76": [6.71, 6.66, 5.12], "O77": [5.5, 5.04, 9.3], "O78": [10.02, 6.49, 8.78], "O79": [7.69, 8.11, 1.38], "O80": [3.37, 2.87, 5.1], "O81": [7.11, 1.71, 1.76], "O82": [9.13, 1.43, 7.29], "O83": [5.59, 9.62, 0.63], "O84": [3.95, 8.03, 9.59], "O85": [6.5, 5.83, 2.6], "O86": [10.93, 1.62, 8.85], "O87": [6.33, 1.68, 6.46], "O88": [3.89, 5.17, 3.5], "O89": [9.89, 10.2, 5.06], "O90": [8.23, 9.2, 7.74], "O91": [0.24, 4.96, 3.65], "O92": [4.14, 2.42, 7.94], "O93": [1.62, 7.53, 10.26], "O94": [5.42, 7.16, 7.59], "O95": [10.42, 2.67, 2.74], "O96": [10.18, 7.5, 6.08], "O97": [-0.25, 9.47, 8.3], "O98": [6.72, 7.94, 9.44], "O99": [3.24, 3.76, 10.23], "O100": [8.67, 2.87, 5.01], "O101": [8.14, 6.7, 7.09], "O102": [2.55, 10.19, 9.34], "O103": [8.51, 4.61, 9.43], "O104": [8.79, 5.36, 4.62], "O105": [0.13, 2.18, 5.47], "O106": [5.47, 10.18, 8.47], "O107": [4.74, 5.15, 6.16], "O108": [8.63, 8.07, 3.82], "O109": [5.2, 0.76, 3.4], "O110": [9.16, 2.33, 0.44], "O111": [2.15, 3.59, 2.28], "N112": [5.53, 8.53, 3.12]}}, "gap_in_hse06_ev": 4.9, "gap_in_r2scan_ev": 3.96, "levels": [{"charges": "+1/0", "above_valence_edge_in_hse06_ev": 1.76, "below_conduction_edge_in_hse06_ev": 3.14, "above_valence_edge_in_r2scan_ev": 1.16, "notes_on_hse06": ["Here a carrier lies mainly on the film's atoms beyond the defect's first neighbours at charge +1, in a trap that the film has anyway or that the defect made."]}, {"charges": "0/−1", "above_valence_edge_in_hse06_ev": 1.55, "below_conduction_edge_in_hse06_ev": 3.34, "above_valence_edge_in_r2scan_ev": 0.88}, {"charges": "+1/−1", "above_valence_edge_in_hse06_ev": 1.66, "below_conduction_edge_in_hse06_ev": 3.24, "above_valence_edge_in_r2scan_ev": 1.02, "notes_on_hse06": ["Here a carrier lies mainly on the film's atoms beyond the defect's first neighbours at charge +1, in a trap that the film has anyway or that the defect made."]}], "vertical_levels": [{"from_charge": "0", "to_charge": "−1", "above_valence_edge_in_hse06_ev": 2.79, "below_conduction_edge_in_hse06_ev": 2.1}, {"from_charge": "−1", "to_charge": "0", "above_valence_edge_in_hse06_ev": 0.39, "below_conduction_edge_in_hse06_ev": 4.51}], "states_in_hse06": [{"charge": "+1", "unpaired_electrons": 0, "carriers": "some trapped elsewhere in the film", "lowest_of_the_charges_tried_at_fermi_levels": "below 1.66 eV", "formation_energy_in_hse06_ev": 3.53, "formation_energy_in_r2scan_ev": 4.06, "correction_included_in_hse06_ev": 0.23, "bonds_of_the_added_N": "Al at 1.76, Al at 1.78, Al at 1.79 Å", "new_bonds_between_anions": ["N55–N58 at 1.69 Å"], "trapped_pairs": [{"what": "two holes, in a new bond", "mainly_on": [{"atom": "N55", "from_the_added_atom_angstrom": 6.3, "bonds": "N at 1.69, Al at 1.89, Al at 1.90, Al at 2.01, Al at 2.17 Å"}, {"atom": "N58", "from_the_added_atom_angstrom": 5.6, "bonds": "N at 1.69, Al at 1.91, Al at 1.92, Al at 1.95 Å"}]}], "other_minima": [{"uncorrected_energy_over_this_in_hse06_ev": 0.81, "unpaired_electrons": 2}, {"uncorrected_energy_over_this_in_hse06_ev": 1.75, "unpaired_electrons": 0, "carriers": "on or beside the defect"}], "unpaired_electrons_tried_in_either_method": [0, 2], "starts": {"HSE06": 4, "r²SCAN": 14}, "largest_force_ev_per_angstrom": 0.026, "relaxed_positions_of_atoms_that_moved_over_0.15_angstrom": {"Al2": [1.0, 2.16, 2.3], "Al5": [9.08, 1.22, 5.71], "Al6": [9.54, 7.74, 7.8], "Al8": [5.98, 0.29, 5.07], "Al9": [10.33, 3.79, 5.26], "Al11": [1.97, 4.53, 0.43], "Al13": [9.29, -0.08, 8.46], "Al14": [7.35, 4.87, 3.67], "Al19": [2.43, 7.86, 8.79], "Al22": [9.92, 4.72, 2.79], "Al25": [8.9, 4.93, 7.71], "Al26": [11.48, 2.44, 7.23], "Al29": [8.85, 2.3, 2.13], "Al30": [2.07, 4.99, 3.05], "Al31": [9.87, 5.27, 10.26], "Al34": [10.92, 2.34, 10.14], "Al35": [1.07, 7.81, 6.04], "Al37": [3.73, 6.52, 6.64], "Al40": [0.94, 5.07, 7.96], "Al42": [3.43, 1.75, 6.32], "Al44": [1.28, 10.28, 8.1], "Al47": [3.61, 4.14, 8.28], "N49": [9.93, 6.03, 1.41], "N50": [2.05, 6.13, 1.58], "N51": [10.39, 4.09, 7.09], "N52": [2.13, 8.78, 7.27], "N55": [2.66, 6.09, 8.14], "N56": [0.48, 4.32, -0.64], "N58": [1.87, 6.13, 6.65], "O66": [2.02, 3.59, 7.64], "O70": [4.06, 10.65, 5.74], "O71": [8.29, 3.97, 2.47], "O72": [9.32, 0.48, 2.44], "O75": [1.81, 0.97, 6.65], "O76": [6.75, 6.48, 5.11], "O77": [5.35, 5.06, 9.06], "O78": [10.21, 6.33, 8.76], "O82": [8.84, 1.22, 7.41], "O86": [11.18, 1.38, 8.66], "O87": [6.3, 1.59, 6.33], "O90": [8.2, 8.96, 7.77], "O91": [0.54, 4.93, 3.97], "O92": [4.27, 2.43, 7.78], "O93": [1.62, 7.73, 10.3], "O95": [10.41, 2.92, 2.72], "O99": [3.39, 3.81, 10.08], "O101": [8.22, 6.5, 7.06], "O103": [8.36, 4.73, 9.48], "O104": [8.98, 5.41, 4.34], "O107": [4.64, 5.02, 6.34], "O110": [9.23, 2.43, 0.3], "O111": [2.05, 3.54, 1.96]}}, {"charge": "0", "unpaired_electrons": 1, "carriers": "on or beside the defect", "formation_energy_in_hse06_ev": 5.29, "formation_energy_in_r2scan_ev": 5.22, "bonds_of_the_added_N": "Al at 1.85, Al at 1.86, Al at 1.90 Å", "atoms_with_most_spin": [{"atom": "N112", "spin": 0.86}], "other_minima": [{"uncorrected_energy_over_this_in_hse06_ev": 0.35, "unpaired_electrons": 1, "carriers": "some trapped elsewhere in the film"}], "unpaired_electrons_tried_in_either_method": [1], "starts": {"HSE06": 2, "r²SCAN": 14}, "largest_force_ev_per_angstrom": 0.029}, {"charge": "−1", "unpaired_electrons": 0, "lowest_of_the_charges_tried_at_fermi_levels": "above 1.66 eV", "formation_energy_in_hse06_ev": 6.84, "formation_energy_in_r2scan_ev": 6.1, "correction_included_in_hse06_ev": 0.22, "bonds_of_the_added_N": "Al at 1.76, Al at 1.78, Al at 1.79 Å", "unpaired_electrons_tried_in_either_method": [0], "starts": {"HSE06": 1, "r²SCAN": 7}, "largest_force_ev_per_angstrom": 0.023, "relaxed_positions_of_atoms_that_moved_over_0.15_angstrom": {"N112": [5.6, 8.66, 3.21]}}]}